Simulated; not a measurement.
{"formula": "Mn2Pd4Au3", "space_group": "C2/m", "property": "electric field gradients and quadrupole couplings", "method": {"name": "r²SCAN", "program": "our DFT code", "known_error": "These runs use our DFT code's usual PAW data, as the ground state did."}, "notes": ["The gradients are for atoms at rest. Vzz is the tensor's principal value of largest size. A coupling is the size of eQVzz/h, for the isotope's tabulated quadrupole moment Q (Stone, IAEA, INDC(NDS)-0833, 2021). A site's number counts its element's sites in the structure's order.", "Spin–orbit coupling is left out, which can move the gradients at and beside Au. In our tests it moved some heavy elements' by next to nothing, and Bi's in Bi₂Se₃ by over half.", "The gradients are those of the magnetic state, whose order, uneven filling of the orbitals or slight distortion can give a site a gradient or an asymmetry that the structure's symmetry forbids. Where it makes a site's atoms differ, the largest is given. An NQR line leaves out the hyperfine field of that order, which would split it.", "The remaining notes are on the crystal's structure and ground state.", "r²SCAN can give a metal moments that are too large, or that the real one lacks, and can choose the wrong order."], "caution": "Some of these results are doubtful; see the notes after them.", "values": {"sites": {"Mn": {"Vzz_1e21_V_per_m2": -0.73, "asymmetry": 0.76, "isotope": "55Mn", "quadrupole_coupling_size_MHz": 5.8, "highest_NQR_line_MHz": 1.6}, "Pd1": {"Vzz_1e21_V_per_m2": 2.37, "asymmetry": 0.88, "isotope": "105Pd", "quadrupole_coupling_size_MHz": 37.8, "highest_NQR_line_MHz": 10.2}, "Pd2": {"Vzz_1e21_V_per_m2": 3.97, "asymmetry": 0.04, "isotope": "105Pd", "quadrupole_coupling_size_MHz": 63.4, "highest_NQR_line_MHz": 19.0}, "Au1": {"Vzz_1e21_V_per_m2": -11.7, "asymmetry": 0.2, "Vzz_axis": "at 37° to its shortest bond (to Pd)", "isotope": "197Au", "quadrupole_coupling_size_MHz": 154, "highest_NQR_line_MHz": 77.6}, "Au2": {"Vzz_1e21_V_per_m2": -5.16, "asymmetry": 0.56, "Vzz_axis": "at 66° to its shortest bond (to Pd)", "isotope": "197Au", "quadrupole_coupling_size_MHz": 68.3, "highest_NQR_line_MHz": 35.9}}}, "structure": {"cell": {"a": 8.843, "b": 4.006, "c": 8.402, "beta": 107.69}, "sites": [["Mn", "4i", 0.3327, 0, 0.7835], ["Pd", "4i", -0.0004, 0, 0.67], ["Pd", "4i", 0.3335, 0, 0.1106], ["Au", "2a", 0, 0, 0], ["Au", "4i", 0.3335, 0, 0.4433]], "relaxed_in": "r²SCAN", "starting_structure": "a calculated one from the Alexandria database"}, "ground_state": {"method": "r²SCAN", "program": "our DFT code", "energy_above_hull_meV_per_atom": 17, "magnetic_order": "antiferromagnetic"}, "notes_on_the_results": {"notes": ["By Löwdin's projections in our DFT code, Au1's d orbitals hold 9.72 electrons, and dxy + dx²−y² − (dxz + dyz)/2 − dz² is 0.00, with z along the axis of Vzz; Au2's d orbitals hold 9.73 electrons, and dxy + dx²−y² − (dxz + dyz)/2 − dz² is −0.01, with z along the axis of Vzz. These counts move charge from anions to cations, so they compare only between sites with like neighbours, and to about 0.03 electron. A positive imbalance makes Vzz more positive, but uneven p orbitals, which aren't counted, often outweigh it.", "The gradient at Pd1 and Pd2 is what is left of large parts that cancel. In our repeats of gradients over 0.3 × 10²¹ V/m² that passed our other checks, our DFT code's and VASP's sizes differed by over a quarter at 3 of 36 sites of Pd.", "The gradient at Au1 and Au2 is less sure than the known error says. Those of linear gold(I) were 11 to 38% too small, and those of square-planar gold(III) up to 1.9 mm/s off, most of all where the measured one is near zero.", "At Mn, Pd1 and Pd2, a coarser mesh of k-points may change the gradient by up to a quarter, or by 0.04 × 10²¹ V/m² where it is small.", "Where the asymmetry is near 1, Vzz's sign and axis say little."]}, "run_times": {"this_property": ["Our DFT code, r²SCAN single point with electric field gradients (18 atoms, 640 k-points, spin-polarised): 5.0 min on 16 vCPUs (Intel Xeon).", "Our DFT code, r²SCAN single point with electric field gradients on a coarser k-mesh as a check (18 atoms, 300 k-points, spin-polarised): 1.9 min on 16 vCPUs (Intel Xeon).", "Our DFT code, r²SCAN single point (18 atoms, 300 k-points, spin-polarised): 87 s on 16 vCPUs (AMD EPYC).", "Together these used 2.2 vCPU-hours."]}}